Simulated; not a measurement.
{"formula": "GeTeSe", "space_group": "P1", "property": "large polarons", "method": {"name": "r²SCAN+rVV10, by Fröhlich's model and Feynman's solution of it, from the band masses, the Born charges and the vibrations at Γ, with the response to a field in r²SCAN", "program": "dft", "known_error": "In our tests on six simple semiconductors and halides, the electrons' coupling lay within 20% of the value that follows from measurements in five (listed by Devreese, arXiv:cond-mat/0004497) and was half of it in CuCl (whose measured phonon we took from memory), and holes, edges of d or f bands and compounds of Pb, Bi or Po weren't tested."}, "notes": ["Spin–orbit coupling is left out. Where an edge is made of the levels of Te or Se, other than s levels, it can change that carrier's mass severalfold, and the other values change with the mass.", "Masses are in electron masses, at the polar phonons' energy from each band edge, and α is the Fröhlich coupling. The model leaves out short-range forces, which can trap a carrier whatever its α.", "Here k is in the reciprocal vectors of the cell that is given.", "The remaining notes are on the crystal's structure and ground state.", "The ground state's two gaps alone don't show whether spin–orbit coupling has inverted the bands."], "caution": "Some of these results are doubtful; see the notes after them.", "structure": {"cell": {"a": 3.859, "b": 6.475, "c": 7.579, "alpha": 78.45, "beta": 77.23, "gamma": 89.78}, "sites": [["Ge", "1a", 0, 0, 0], ["Ge", "1a", 0.1815, 0.5385, 0.7189], ["Te", "1a", 0.0991, 0.9441, 0.6614], ["Te", "1a", 0.4134, 0.8053, 0.1977], ["Se", "1a", 0.0352, 0.3591, 0.0304], ["Se", "1a", 0.7622, 0.4308, 0.5564]], "relaxed_in": "r²SCAN+rVV10", "starting_structure": "a calculated one from the Alexandria database"}, "values": {"electron_frohlich_coupling": null, "electron_polaron_binding_meV": null, "electron_polaron_mass_m_e": null, "hole_frohlich_coupling": null, "hole_polaron_binding_meV": null, "hole_polaron_mass_m_e": null, "mean_longitudinal_polar_phonon_meV": null}, "ground_state": {"method": "r²SCAN+rVV10", "program": "dft", "energy_above_hull_meV_per_atom": 65, "magnetic_order": "none"}, "notes_on_the_results": {"notes": ["A polar vibration is so soft that the coupling depends on small errors in the forces. The lowest polar one lies at 38 cm⁻¹, and its kinetic energy is 62% Se, 26% Te and 12% Ge. Adding (2.5 meV)² to the square of each vibration's energy changes the coupling by more than our limit of 8%.", "ε∞ is 13.03 and ε₀ is 17.0, and 1/ε∞ − 1/ε₀, as a mean over directions, is 0.0175. The longitudinal polar modes that screen most lie between 5 and 33 meV. One mean stands for them only roughly. Of all this, only ε∞ counts as a value.", "Electrons, at a point near k = (0, 0.4, −0.1): the conductivity mass is 0.41, and α uses ⟨√m⟩² = 0.46. Summed over the polar modes, α is 0.41, and with a mean phonon of 14 meV the length √(ħ/2mω) is 24.2 Å. The polaron is bound by 5.7 meV, and its mass is 0.44. By direction and band, the masses run from about 0.22 to 1.1 or more, so one mass stands for them only roughly. Another valley at a point near k = (0.5, 0.44, 0.33), 0.06 eV further from the gap, is left out. None of these numbers for the electrons counts as a value, since they rest on that soft vibration.", "Holes, at the zone-boundary point k = (0, 0.5, 0.5): the conductivity mass is 0.56, and α uses ⟨√m⟩² = 1.2. Summed over the polar modes, α is 0.68, and with a mean phonon of 14 meV the length √(ħ/2mω) is 15.2 Å. The polaron is bound by 9.5 meV, and its mass is 0.67. With the band's anisotropy, the coupling is taken to add to the polaron's mass as α = 1.01 would in a round band. By direction and band, the masses run from about 0.22 to 10 or more, so one mass stands for them only roughly. None of these numbers for the holes counts as a value, since they rest on that soft vibration, and since in r²SCAN+rVV10 another valley at the zone-boundary point k = (0, 0.5, 0), or a flat stretch of the band, lies within 0.05 eV of their edge, and the model leaves that out.", "With so narrow a calculated gap, ε∞ and a light band's mass can be far off, and the polarons' values with them.", "The remaining notes are on the crystal's structure and ground state.", "In r²SCAN+rVV10, a gap as narrow as this crystal's is often half the real one, or less."]}, "run_times": {"this_property": ["r²SCAN+rVV10 finite-difference Γ-point phonons with their ground state (6 atoms, 240 k-points): 3.9 min on 16 vCPUs (Intel Xeon).", "r²SCAN DFPT permittivity and Born charges with their ground state (6 atoms, 240 k-points, further k-points of its own for the field's response): 6.9 min on 16 vCPUs (Intel Xeon).", "r²SCAN+rVV10 single point with band energies, 2 runs (6 atoms, 128 k-points): 15 s (bands at 189 k-points) and 21 s (bands at 392 k-points) on 16 vCPUs (Intel Xeon).", "r²SCAN+rVV10 single point with band energies, 6 runs (6 atoms, 128 k-points): from 15 s (bands at 15 k-points) to 23 s (bands at 45 k-points) on 4 vCPUs (Intel Xeon), summing to 2.0 min.", "Together these used 3.2 vCPU-hours."]}}